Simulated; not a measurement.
{"material": "amorphous SiO₂/largely crystalline HfO₂ with an oxide layer of 75% Na and 25% Li", "family": "dipole layers between amorphous silica and largely crystalline hafnia", "design": {"dopant": "Li", "codopant": "Na", "share": 75}, "added_cations_1e14_per_cm2": {"Li": 1.81, "Na": 5.44}, "method": "Learned potentials made this structure. NEP89 quenched the two films, and PET-MAD relaxed them, and then, with every mass set to 25 u, melted the middle of the stack at 5000 K, held it at 3200 K for 4.5 ps, cooled it to 1400 K in 9 ps and then to 100 K, and relaxed it. r²SCAN at 500 eV (PAW, Γ point, dipole correction) then relaxed it for up to 12 steps, towards 0.12 eV/Å. Atoms tagged 0 stayed where the potentials put them, and those tagged 2 moved as one body. The undoped stacks' and crystalline oxides' values were calculated beforehand in the DFT code, with the same PAW files. A threshold shift is the vacuum step of a blank, which is the same stack with a layer of HfO₂, less this stack's.", "check_against_measurements": "This method missed its check: for six elements, differences between mean shifts were 0.32 V off, where 0.25 was allowed and predicting no change gives 0.44. That supports a large change's direction, and not its size. The other quantities are unchecked. No measured shift was compared for Li. No measured shift was compared for Na.", "limits": "There is no silicon channel, gate metal or fixed charge, and the layer was put at the interface by hand. The potentials have no explicit long-range electrostatics. PET-MAD's energies favour large dipoles more than r²SCAN's do, so it probably exaggerates differences between layers. The slab's free faces can set its gap. The melt's height is fixed by an assumed volume for each oxide, which the added thickness mostly repeats.", "note": "This is one small glass. Its step scatters from glass to glass by 0.6 to 1.2 V, depending on the layer, so only the mean of many is a prediction. A state's shares are as the DFT code divides it among the atoms, and another division would give other shares.", "zero_of_the_shifts": "The blank only adds HfO₂ to HfO₂, which should shift nothing, yet its vacuum step lies 0.26 ± 0.05 V from that of the stack with no layer, for an unknown cause. So the zero of these shifts is unsure by about that much, and those from the blank were mostly more negative than the measured ones.", "threshold_shift_of_all_cells_V": {"mean": -1.454, "standard_error": 0.088, "cells": 125, "mean_from_the_stack_with_no_layer": -1.189}, "r2SCAN": {"vacuum_step_hafnia_less_silica_eV": -0.509, "slab_gap_eV": 4.285, "highest_filled_state_shares": {"O": 0.91, "Si": 0.0, "Hf": 0.06, "Na": 0.03, "Li": 0.0}, "lowest_empty_state_shares": {"O": 0.4, "Si": 0.0, "Hf": 0.6, "Na": 0.0, "Li": 0.0}, "threshold_shift_V": -0.238, "largest_force_left_eV_per_angstrom": 0.116, "dopants": {"Li": {"effective_coordination_number": 2.8, "oxygen_bond_angstrom": 1.908, "share_of_its_oxygens_on_Si": 0.5, "share_of_its_oxygens_on_Hf": 0.67}, "Na": {"effective_coordination_number": 4.05, "oxygen_bond_angstrom": 2.346, "share_of_its_oxygens_on_Si": 0.81, "share_of_its_oxygens_on_Hf": 0.52}}, "Si_O_Si_bridges": 42, "oxygens_on_one_Si": 13, "O_O_bonds": 0}, "structure_from_the_learned_potentials": {"cell_angstrom": [10.5, 10.5, 28.0], "elements": "O Si Si O Si Si O O O O O O O O Si Si O Si O O Si O Si O O O O O O O O O Si Si Si Si O Si O O O O O O O O O Si Si Si O O Si O Si Si Si O O Si O Si O O O O O O O O Si O O O O Hf O Hf Hf O O Hf O O Hf O O O O O O O O O Hf O O O O Hf Hf O Hf Hf Hf O O Hf O Hf O O Hf Hf Hf O Hf O Hf Hf O Hf O O O O O O O O O O O O Hf O O Hf O O Hf Hf O O O Na O Na Li Li Na O Na O Na Na", "tags": "001111010100100111101010100001111000001110011111100001000101111000001001212112212111211222221112121212211222212222211212111111122121111222211212111111111111", "positions_angstrom": [[3.792, 8.636, 7.823], [7.759, 6.128, 6.09], [9.746, 1.069, 9.54], [6.966, 10.344, 13.895], [10.487, 8.761, 9.071], [1.531, 10.243, 11.007], [2.529, 9.743, 5.894], [4.167, 5.158, 9.992], [0.84, 8.974, 7.697], [9.605, 7.422, 9.107], [9.82, 1.981, 8.226], [0.315, 0.647, 6.206], [0.976, 8.841, 10.364], [5.934, 2.507, 5.8], [5.158, 8.145, 8.564], [5.691, 2.968, 11.72], [7.86, 7.941, 14.683], [3.145, 1.237, 9.228], [4.238, 2.267, 12.064], [5.305, 6.587, 8.182], [0.725, 1.299, 13.433], [7.894, 6.068, 7.701], [4.12, 5.322, 11.577], [7.062, 10.428, 5.754], [5.462, 4.548, 12.128], [6.581, 5.103, 5.642], [7.075, 1.338, 7.952], [5.059, 8.904, 5.517], [7.426, 7.683, 5.681], [5.169, 8.32, 10.181], [3.959, 9.344, 12.575], [6.56, 0.317, 10.421], [7.362, 8.79, 13.413], [0.003, 4.905, 6.229], [1.467, 10.311, 6.979], [2.9, 5.617, 6.023], [6.392, 8.9, 7.822], [5.436, 4.038, 6.107], [2.812, 4.47, 11.994], [3.99, 6.826, 12.037], [8.725, 1.838, 10.507], [0.161, 3.307, 6.076], [8.515, 2.015, 5.903], [6.219, 7.975, 12.594], [1.313, 10.347, 12.588], [0.632, 0.924, 10.317], [2.76, 2.644, 9.982], [9.264, 3.538, 15.043], [6.094, 1.355, 9.283], [7.073, 1.446, 6.333], [10.377, 5.223, 7.828], [4.625, 1.343, 8.531], [3.629, 8.592, 6.187], [8.791, 4.988, 9.935], [6.535, 8.962, 6.183], [9.963, 1.967, 6.606], [4.356, 5.309, 8.447], [1.546, 2.341, 12.427], [9.2, 5.596, 5.508], [2.773, 2.892, 11.596], [3.006, 0.085, 10.377], [4.791, 8.256, 11.845], [9.377, 9.994, 9.179], [1.372, 5.433, 5.555], [4.016, 4.548, 5.436], [2.956, 5.472, 7.649], [5.168, 4.098, 7.723], [2.117, 0.875, 8.053], [9.651, 1.146, 13.003], [3.246, 7.139, 5.615], [9.157, 5.873, 8.681], [6.096, 2.821, 10.122], [4.294, 7.449, 22.564], [9.906, 3.961, 16.52], [0.796, 10.263, 22.519], [6.07, 10.19, 18.49], [4.374, 9.04, 18.92], [0.796, 3.643, 21.029], [4.296, 8.895, 21.042], [4.066, 6.164, 18.274], [6.048, 5.058, 20.547], [2.51, 4.998, 18.431], [1.036, 6.292, 18.126], [1.524, 0.951, 14.815], [4.295, 3.642, 21.031], [9.498, 9.293, 16.791], [10.407, 1.438, 17.619], [6.047, 10.308, 20.557], [0.795, 5.009, 22.504], [7.793, 10.262, 22.518], [7.798, 5.01, 22.504], [2.546, 5.057, 20.548], [7.818, 4.321, 18.812], [8.716, 4.658, 14.071], [2.708, 10.165, 18.373], [7.793, 2.205, 22.56], [9.229, 6.692, 17.272], [7.793, 7.45, 22.563], [5.64, 3.974, 16.757], [6.044, 6.305, 22.134], [6.966, 0.878, 15.733], [4.293, 2.203, 22.562], [0.796, 8.897, 21.044], [1.065, 2.331, 16.34], [5.876, 5.138, 18.318], [2.546, 2.528, 20.747], [9.546, 7.782, 20.752], [7.795, 8.896, 21.043], [9.544, 10.309, 20.562], [7.789, 8.004, 16.751], [6.044, 7.782, 20.751], [2.544, 10.309, 20.56], [9.544, 6.304, 22.134], [9.544, 1.061, 22.143], [2.545, 6.304, 22.134], [0.765, 9.41, 18.858], [9.663, 4.981, 18.295], [0.795, 2.205, 22.559], [9.43, 10.486, 18.395], [6.044, 1.058, 22.141], [2.536, 8.773, 17.001], [0.655, 7.919, 16.958], [6.433, 6.756, 17.342], [4.639, 1.046, 18.443], [2.565, 1.228, 17.156], [0.155, 2.841, 14.49], [7.585, 0.932, 17.746], [9.544, 2.53, 20.748], [4.299, 10.261, 22.516], [2.565, 3.747, 16.751], [4.296, 5.008, 22.504], [5.187, 1.595, 15.599], [0.844, 7.45, 15.168], [0.766, 3.842, 18.944], [7.963, 0.745, 12.111], [9.546, 5.057, 20.546], [6.043, 2.529, 20.748], [7.794, 3.644, 21.03], [2.546, 7.783, 20.752], [4.243, 3.706, 18.934], [4.252, 2.553, 17.176], [2.545, 1.06, 22.142], [7.796, 9.025, 18.877], [0.795, 7.449, 22.563], [6.836, 2.367, 12.642], [9.647, 6.615, 14.206], [8.119, 2.405, 15.287], [7.608, 8.689, 10.102], [7.97, 3.411, 9.55], [4.225, 7.769, 17.484], [6.473, 4.176, 14.618], [6.313, 9.514, 16.564], [2.196, 8.65, 13.934], [8.381, 9.225, 12.211], [3.927, 0.646, 13.854], [9.362, 3.99, 11.934]]}, "structure_after_r2SCAN": {"cell_angstrom": [10.5, 10.5, 28.0], "elements": "O Si Si O Si Si O O O O O O O O Si Si O Si O O Si O Si O O O O O O O O O Si Si Si Si O Si O O O O O O O O O Si Si Si O O Si O Si Si Si O O Si O Si O O O O O O O O Si O O O O Hf O Hf Hf O O Hf O O Hf O O O O O O O O O Hf O O O O Hf Hf O Hf Hf Hf O O Hf O Hf O O Hf Hf Hf O Hf O Hf Hf O Hf O O O O O O O O O O O O Hf O O Hf O O Hf Hf O O O Na O Na Li Li Na O Na O Na Na", "tags": "001111010100100111101010100001111000001110011111100001000101111000001001212112212111211222221112121212211222212222211212111111122121111222211212111111111111", "positions_angstrom": [[3.792, 8.636, 7.823], [7.759, 6.128, 6.09], [9.762, 1.056, 9.526], [7.117, 10.224, 13.779], [10.487, 8.756, 9.065], [1.558, 10.208, 10.978], [2.529, 9.743, 5.894], [4.172, 5.144, 9.989], [0.84, 8.974, 7.697], [9.6, 7.423, 9.083], [9.82, 1.981, 8.226], [0.315, 0.647, 6.206], [0.996, 8.809, 10.335], [5.934, 2.507, 5.8], [5.158, 8.145, 8.564], [5.716, 2.942, 11.698], [8.09, 7.804, 14.444], [3.148, 1.238, 9.22], [4.255, 2.252, 11.998], [5.305, 6.587, 8.182], [0.784, 1.249, 13.387], [7.894, 6.068, 7.701], [4.146, 5.308, 11.578], [7.062, 10.428, 5.754], [5.493, 4.522, 12.108], [6.581, 5.103, 5.642], [7.075, 1.338, 7.952], [5.059, 8.904, 5.517], [7.426, 7.683, 5.681], [5.18, 8.318, 10.166], [4.061, 9.343, 12.563], [6.575, 0.305, 10.388], [7.506, 8.689, 13.246], [0.003, 4.905, 6.229], [1.467, 10.311, 6.979], [2.9, 5.617, 6.023], [6.392, 8.9, 7.822], [5.436, 4.038, 6.107], [2.836, 4.454, 11.99], [4.029, 6.812, 12.03], [8.754, 1.848, 10.485], [0.161, 3.307, 6.076], [8.515, 2.015, 5.903], [6.299, 7.905, 12.501], [1.369, 10.288, 12.555], [0.649, 0.882, 10.287], [2.76, 2.659, 9.934], [9.371, 3.447, 14.877], [6.095, 1.354, 9.274], [7.073, 1.446, 6.333], [10.377, 5.223, 7.828], [4.625, 1.343, 8.531], [3.629, 8.592, 6.187], [8.812, 4.99, 9.941], [6.535, 8.962, 6.183], [9.963, 1.967, 6.606], [4.356, 5.309, 8.447], [1.575, 2.277, 12.326], [9.2, 5.596, 5.508], [2.796, 2.888, 11.55], [3.026, 0.074, 10.351], [4.847, 8.228, 11.829], [9.378, 9.992, 9.15], [1.372, 5.433, 5.555], [4.016, 4.548, 5.436], [2.956, 5.472, 7.649], [5.168, 4.098, 7.723], [2.117, 0.875, 8.053], [9.714, 1.051, 12.918], [3.246, 7.139, 5.615], [9.157, 5.873, 8.681], [6.121, 2.821, 10.098], [4.494, 7.27, 22.313], [10.041, 3.884, 16.324], [0.997, 10.085, 22.268], [6.232, 9.985, 18.256], [4.551, 8.839, 18.664], [0.996, 3.465, 20.778], [4.497, 8.716, 20.791], [4.289, 6.011, 17.991], [6.248, 4.88, 20.296], [2.722, 4.88, 18.188], [1.24, 6.164, 17.932], [1.655, 0.892, 14.733], [4.495, 3.464, 20.78], [9.687, 9.157, 16.538], [10.462, 1.325, 17.404], [6.248, 10.13, 20.306], [0.995, 4.83, 22.253], [7.994, 10.084, 22.267], [7.998, 4.831, 22.253], [2.746, 4.878, 20.297], [8.018, 4.168, 18.579], [8.879, 4.566, 13.875], [2.896, 10.004, 18.132], [7.993, 2.026, 22.309], [9.433, 6.589, 17.111], [7.993, 7.271, 22.311], [5.839, 3.774, 16.526], [6.245, 6.126, 21.883], [7.084, 0.786, 15.572], [4.494, 2.024, 22.311], [0.996, 8.718, 20.793], [1.186, 2.288, 16.247], [6.09, 4.957, 18.057], [2.746, 2.35, 20.496], [9.746, 7.604, 20.501], [7.996, 8.717, 20.792], [9.744, 10.13, 20.311], [7.982, 7.848, 16.506], [6.245, 7.603, 20.5], [2.745, 10.131, 20.308], [9.745, 6.125, 21.883], [9.744, 0.883, 21.892], [2.745, 6.126, 21.883], [0.954, 9.25, 18.605], [9.86, 4.873, 18.104], [0.996, 2.026, 22.307], [9.593, 10.314, 18.158], [6.245, 0.879, 21.89], [2.712, 8.68, 16.699], [0.815, 7.772, 16.743], [6.665, 6.531, 17.018], [4.809, 0.843, 18.172], [2.647, 1.175, 17.09], [0.251, 2.708, 14.36], [7.722, 0.766, 17.549], [9.745, 2.351, 20.497], [4.5, 10.082, 22.265], [2.766, 3.659, 16.498], [4.497, 4.83, 22.253], [5.281, 1.415, 15.402], [1.007, 7.277, 14.966], [0.974, 3.667, 18.657], [8.006, 0.699, 12.052], [9.746, 4.878, 20.295], [6.244, 2.351, 20.496], [7.994, 3.466, 20.778], [2.746, 7.604, 20.501], [4.44, 3.548, 18.695], [4.391, 2.403, 16.966], [2.746, 0.881, 21.89], [7.979, 8.834, 18.622], [0.996, 7.271, 22.312], [6.838, 2.296, 12.614], [9.874, 6.527, 13.825], [8.211, 2.338, 15.122], [7.608, 8.664, 9.99], [7.965, 3.418, 9.591], [4.401, 7.618, 17.162], [6.637, 4.168, 14.424], [6.5, 9.346, 16.326], [2.364, 8.773, 14.055], [8.453, 9.173, 12.01], [3.954, 0.672, 13.736], [9.629, 3.838, 11.81]]}, "run_times": ["melt and quench of 2 cells with the learned potential PET-MAD, 64 runs (156 atoms): 2,071 to 7,393 s each on 4 vCPUs (AMD EPYC, Intel Xeon).", "r²SCAN relaxation, 126 runs (156 atoms): 105 to 1,042 s each on 16 vCPUs (AMD EPYC, Intel Xeon).", "HSE06 single point, 4 runs (156 atoms): 309 to 415 s each on 16 vCPUs (AMD EPYC)."]}